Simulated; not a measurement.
{"formula": "CaIr3Si7", "space_group": "R-3c", "property": "plasma frequency and Fermi velocity", "method": {"name": "r²SCAN", "program": "The DFT code and BoltzTraP2 26.3.1", "known_error": "In our tests on 28 metals, its plasma frequencies missed the measured ones by 13% in the median and were mostly too high, most of all in the magnets Fe and FeSn, at 1.7 and 2.6 times the measured."}, "notes": ["BoltzTraP2 interpolated the bands from 189 irreducible k-points. The sums over the Fermi surface are at 300 K, without spin–orbit coupling. The plasma frequency is Drude's, unscreened. All electrons are taken to have one mean free path λ, which isn't calculated. Correlations that make electrons heavier are left out."], "values": {"plasma_frequency_eV": 2.5, "rms_fermi_velocity_1e5_m_per_s": 3.82, "resistivity_times_mean_free_path_1e-16_ohm_m2": 31.9, "lowest_plasma_frequency_eV": 1.98, "highest_plasma_frequency_eV": 2.73, "resistivity_times_mean_free_path_along_best_axis_1e-16_ohm_m2": 26.8, "resistivity_times_mean_free_path_along_worst_axis_1e-16_ohm_m2": 51.1}, "structure": {"cell": {"a": 7.601, "c": 20.002}, "sites": [["Ca", "6b", 0, 0, 0], ["Ir", "18e", 0.3206, 0, 0.25], ["Si", "6a", 0, 0, 0.25], ["Si", "36f", 0.0129, 0.2016, 0.1372]], "relaxed_in": "r²SCAN", "starting_structure": "a calculated one from the Materials Project"}, "ground_state": {"method": "r²SCAN", "program": "dft", "energy_above_hull_meV_per_atom": 0, "magnetic_order": "none"}, "notes_on_the_results": {"notes": ["The plasma frequency is 2.73 eV in the ab plane and 1.98 along c, with a root mean square of 2.50.", "The resistivity times λ is 26.8 × 10⁻¹⁶ Ω m² in the ab plane and 51.1 along c, with a harmonic mean of 31.9."]}, "run_times": {"this_property": ["r²SCAN single point with band energies, 5 runs (22 atoms, 5×5×5 k-mesh): from 10 s (bands at 32 k-points) to 29 s (bands at 320 k-points) on 16 vCPUs, summing to 84 s.", "BoltzTraP2, band interpolation and Boltzmann transport, 3 runs (22 atoms, 5 bands): from 2 s (32 irreducible k-points) to 3 s (189 irreducible k-points) on 4 vCPUs (AMD EPYC), summing to 7 s.", "Together these used 23 vCPU-minutes."]}}